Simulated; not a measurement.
{"formula": "CuV2S4", "space_group": "F-43m", "property": "Bader charges", "method": {"name": "r²SCAN, with Bader's analysis of the density", "program": "our DFT code", "known_error": "In our tests on over 100 crystals, our DFT code's and VASP's mean charges of an element differed by 0.01 e in the median, and by about 0.3 e at most, in perchlorates, where our DFT code's match a calculation with all the electrons."}, "notes": ["A Bader charge is not an oxidation state: in a salt it's usually smaller, and in an alloy it also counts how the atoms share the space.", "Our own script averages the atoms' charges, and gives any maximum of the density on a bond between two like atoms of a non-metal or metalloid to those atoms.", "The remaining notes are on the crystal's structure and ground state.", "r²SCAN can choose the wrong magnetic order, or give one to a crystal that really has none."], "caution": "The crystal's structure or ground state is in some doubt; see the notes after the results.", "structure": {"cell": {"a": 9.845}, "sites": [["Cu", "4a", 0, 0, 0], ["Cu", "4c", 0.25, 0.25, 0.25], ["V", "16e", 0.618, 0.618, 0.618], ["S", "16e", 0.3785, 0.3785, 0.3785], ["S", "16e", 0.8667, 0.8667, 0.8667]], "relaxed_in": "r²SCAN", "starting_structure": "a calculated one from the Materials Project"}, "values": {"mean_charges_e": {"Cu": 0.62, "V": 1.57, "S": -0.94}, "mean_basin_volumes_Å3": {"Cu": 13.1, "V": 9.3, "S": 21.9}}, "ground_state": {"method": "r²SCAN", "program": "our DFT code", "energy_above_hull_meV_per_atom": 13, "magnetic_order": "ferromagnetic"}, "notes_on_the_results": {"notes": ["The remaining notes are on the crystal's structure and ground state.", "The V ions lie on a symmetry axis and, by a rough count from the net moment, may have their d level partly filled, and no run started from a Jahn–Teller distortion that alternates from ion to ion. So r²SCAN could have missed a gap that needs such a distortion, or an order of the orbitals or charges.", "Calculated moments can open a gap as narrow as this crystal's in one that is really a metal, as r²SCAN's do in TaSe₂, though a real gap may also be wider."]}, "run_times": {"this_property": ["Our DFT code, r²SCAN single point with Bader charges (14 atoms, 8×8×8 k-mesh, spin-polarised): 31 s on 16 vCPUs (AMD EPYC)."]}}